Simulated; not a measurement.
{"formula": "ScFe6Ge6", "space_group": "P6/mmm", "property": "surface energy and work function", "of": {"face": "(0 0 0 1)", "terminations": ["2 Ge, with Ge at 1.28 Å beneath it as cut", "Ge, with 3 Fe at 0.75 Å beneath it as cut"]}, "method": {"name": "r²SCAN on a slab", "program": "dft", "known_error": "In our r²SCAN tests on four faces of Fe and Ni, work functions were 0.25 to 1.0 eV too low, and Fe's mean surface energy matched measurement; other magnets' are untested."}, "notes": ["The slab was started in the crystal's magnetic order, and no other was tried at the face.", "The surface stress is rough: in our test on one face of a metal, it went from 0.8 to 1.9 N/m with the mesh and the thickness.", "The moments are sizes, for each element's outermost atoms, however deep those lie. Each is within a sphere whose radius is about 0.4 of its atom's shortest bond, so a change in that bond at the face changes the value by that alone.", "The cut breaks 27.0 Fe–Ge (2.50 Å) and 4.5 Ge–Ge (2.57 Å) bonds per nm², for the two new faces together.", "The slab's two sides differ, so its energy and stress are their means, and any pair of numbers is in the order of the terminations.", "The slab is bare and stoichiometric. A learned potential (PET-OMat) chose its cut and starting positions, from which r²SCAN relaxed it, with its middle held. A reconstruction may have been missed, and no other thickness was tried.", "The remaining notes are on the crystal's structure and ground state.", "r²SCAN can give a metal moments that are too large, or that the real one lacks, and can choose the wrong order."], "structure": {"cell": {"a": 5.065, "c": 8.101}, "sites": [["Sc", "1a", 0, 0, 0], ["Fe", "6i", 0.5, 0, 0.2491], ["Ge", "2c", "1/3", "2/3", 0], ["Ge", "2d", "1/3", "2/3", 0.5], ["Ge", "2e", 0, 0, 0.3414]], "relaxed_in": "r²SCAN", "starting_structure": "a calculated one from the Materials Project", "slab": {"atoms": 26, "thickness_A": 16.2, "surface_cell": {"a": 5.06, "b": 5.06, "gamma": 120.0}}}, "values": {"mean_surface_energy_J_per_m2": 1.38, "work_function_eV": [5.04, 4.95], "mean_tensile_surface_stress_averaged_over_directions_N_per_m": 2.6, "outer_atoms_move_out_from_slab_middle_A": [{"Ge": 0.16}, {"Ge": 0.01}], "moment_within_spheres_of_topmost_atoms_μB": [{"Fe": 2.63}, {"Fe": 2.86}], "their_moment_within_spheres_in_the_crystal_μB": [{"Fe": 2.51}, {"Fe": 2.51}]}, "ground_state": {"method": "r²SCAN", "program": "dft", "energy_above_hull_meV_per_atom": 0, "magnetic_order": "antiferromagnetic"}, "notes_on_the_results": {"notes": ["Another cut of this face gives 1.4 J/m²."]}, "run_times": {"this_property": ["The learned potential PET-OMat, first guess at the structure, which DFT may not use (13 atoms): 7 s on 4 vCPUs (Intel Xeon).", "The learned potential PET-OMat, screening and relaxations of candidate slabs, 3 runs (at most 96 atoms): from 74 s (1 face) to 2.9 min (12 faces) on 16 vCPUs (AMD EPYC), summing to 5.6 min.", "r²SCAN relaxation in a fixed cell, 4 runs (spin-polarised, cell with vacuum): from 40 s (26 atoms, 64 k-points, 5 steps) to 7.1 min (39 atoms, 32 k-points, 8 steps) on 16 vCPUs (AMD EPYC), summing to 15 min.", "r²SCAN single point, 3 runs (spin-polarised): from 65 s (13 atoms, 968 k-points) to 3.8 min (13 atoms, 1,155 k-points) on 4 vCPUs (AMD EPYC 9R45), summing to 6.0 min.", "r²SCAN single point, 5 runs (spin-polarised): from 2.5 min (39 atoms, 66 k-points, cell with vacuum) to 3.6 min (13 atoms, 1,122 k-points) on 16 vCPUs, summing to 16 min.", "r²SCAN relaxation in a fixed cell (78 atoms, 16 k-points, spin-polarised, cell with vacuum, 6 steps): 7.6 min on 16 vCPUs (AMD EPYC).", "r²SCAN single point, 2 runs (spin-polarised): 5.3 min (26 atoms, 612 k-points) and 8.8 min (78 atoms, 36 k-points, cell with vacuum) on 16 vCPUs (AMD EPYC).", "Together these used 16 vCPU-hours.", "These runs were for 5 cuts of its faces together."]}}